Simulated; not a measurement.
{"material": "amorphous SiO₂/largely crystalline HfO₂ with an oxide layer of 75% Sn and 25% Mo", "family": "dipole layers between amorphous silica and largely crystalline hafnia", "design": {"dopant": "Sn", "codopant": "Mo", "share": 25}, "added_cations_1e14_per_cm2": {"Mo": 1.81, "Sn": 5.44}, "method": "Learned potentials made this structure. NEP89 quenched the two films, and PET-MAD relaxed them, and then, with every mass set to 25 u, melted the middle of the stack at 5000 K, held it at 3200 K for 4.5 ps, cooled it to 1400 K in 9 ps and then to 100 K, and relaxed it. r²SCAN at 500 eV (PAW, Γ point, dipole correction) then relaxed it for up to 12 steps, towards 0.12 eV/Å. Atoms tagged 0 stayed where the potentials put them, and those tagged 2 moved as one body. The undoped stacks' and crystalline oxides' values were calculated beforehand in the DFT code, with the same PAW files. A threshold shift is the vacuum step of a blank, which is the same stack with a layer of HfO₂, less this stack's.", "check_against_measurements": "This method missed its check: for six elements, differences between mean shifts were 0.32 V off, where 0.25 was allowed and predicting no change gives 0.44. That supports a large change's direction, and not its size. The other quantities are unchecked. No measured shift was compared for Mo. No measured shift was compared for Sn.", "limits": "There is no silicon channel, gate metal or fixed charge, and the layer was put at the interface by hand. The potentials have no explicit long-range electrostatics. PET-MAD's energies favour large dipoles more than r²SCAN's do, so it probably exaggerates differences between layers. The slab's free faces can set its gap. The melt's height is fixed by an assumed volume for each oxide, which the added thickness mostly repeats.", "note": "This is one small glass. Its step scatters from glass to glass by 0.6 to 1.2 V, depending on the layer, so only the mean of many is a prediction. A state's shares are as the DFT code divides it among the atoms, and another division would give other shares.", "zero_of_the_shifts": "The blank only adds HfO₂ to HfO₂, which should shift nothing, yet its vacuum step lies 0.26 ± 0.05 V from that of the stack with no layer, for an unknown cause. So the zero of these shifts is unsure by about that much, and those from the blank were mostly more negative than the measured ones. This layer's mean shift is negative from the blank and positive from the stack with no layer, so the calculation doesn't show which way it moves a threshold.", "threshold_shift_of_all_cells_V": {"mean": -0.128, "standard_error": 0.074, "cells": 120, "mean_from_the_stack_with_no_layer": 0.146}, "r2SCAN": {"vacuum_step_hafnia_less_silica_eV": -4.286, "slab_gap_eV": 0.753, "highest_filled_state_shares": {"O": 0.94, "Si": 0.06, "Hf": 0.0, "Sn": 0.0, "Mo": 0.0}, "lowest_empty_state_shares": {"O": 0.56, "Si": 0.02, "Hf": 0.04, "Sn": 0.36, "Mo": 0.02}, "threshold_shift_V": 2.428, "largest_force_left_eV_per_angstrom": 0.107, "dopants": {"Mo": {"effective_coordination_number": 3.76, "oxygen_bond_angstrom": 1.773, "share_of_its_oxygens_on_Si": 0.11, "share_of_its_oxygens_on_Hf": 0.44}, "Sn": {"effective_coordination_number": 4.78, "oxygen_bond_angstrom": 2.025, "share_of_its_oxygens_on_Si": 0.38, "share_of_its_oxygens_on_Hf": 0.5}}, "Si_O_Si_bridges": 43, "oxygens_on_one_Si": 11, "O_O_bonds": 0}, "structure_from_the_learned_potentials": {"cell_angstrom": [10.5, 10.5, 30.0], "elements": "O O Si O Si O O O O O Si Si O O O O O O O Si O O Si O O O O O Si O O O O Si O Si O Si O O Si O O O Si O O O Si O Si Si Si Si Si O O O O O O O O O Si Si Si Si O Si O Si Hf O O O Hf Hf O O O O O O Hf Hf O O O O O O O O O O O O O O O Hf Hf O O Hf Hf O O Hf Hf O O O Hf O O Hf Hf Hf O Hf O O O O O Hf O O Hf Hf O Hf O O O O Hf Hf O O Hf Hf O O Sn Mo O O O O O O O Sn Mo O Sn Sn O Sn O O O O O Sn O O", "tags": "00010011011110000011101100110101000001010110010010111111110011111000000011221221212122212111122122222211211112222122112211212112221121111212111211111111111111111111111111", "positions_angstrom": [[3.497, 2.172, 6.359], [4.709, 10.22, 8.686], [0.591, 2.062, 8.72], [7.288, 2.379, 9.679], [2.102, 1.363, 6.369], [1.678, 7.81, 5.261], [1.22, 2.021, 10.195], [3.116, 10.475, 11.256], [9.574, 1.588, 8.377], [8.914, 0.52, 10.535], [5.706, 2.322, 10.011], [9.696, 4.999, 11.245], [5.194, 3.547, 10.896], [1.025, 2.388, 5.703], [9.637, 4.157, 6.452], [4.038, 8.484, 5.913], [7.383, 0.137, 8.328], [5.687, 0.768, 6.519], [6.576, 5.808, 10.772], [5.242, 5.136, 11.244], [9.567, 8.659, 11.488], [10.448, 8.305, 8.994], [4.473, 10.195, 10.351], [1.576, 5.56, 17.249], [1.365, 6.654, 7.641], [8.922, 6.267, 8.072], [8.07, 7.353, 9.936], [2.344, 7.876, 9.913], [2.509, 8.99, 6.019], [0.62, 0.032, 12.162], [2.26, 10.498, 5.494], [3.086, 5.08, 19.22], [4.19, 7.248, 8.289], [8.236, 1.189, 9.196], [9.948, 6.637, 5.726], [6.011, 10.142, 7.66], [7.526, 5.428, 6.032], [3.906, 7.438, 9.864], [5.747, 3.474, 6.433], [1.018, 10.282, 17.174], [4.978, 2.168, 6.973], [10.446, 3.614, 11.587], [4.828, 5.263, 12.838], [4.911, 2.234, 8.616], [9.001, 5.64, 6.58], [10.464, 6.31, 10.664], [5.216, 6.1, 6.393], [1.629, 1.094, 7.917], [1.425, 3.004, 11.459], [0.963, 3.523, 8.08], [0.102, 5.593, 13.791], [9.622, 7.648, 10.214], [0.224, 8.761, 17.118], [2.148, 0.445, 12.497], [7.691, 5.793, 9.414], [4.019, 6.02, 10.589], [4.762, 8.605, 10.599], [5.458, 0.908, 10.815], [6.573, 4.87, 8.486], [2.074, 9.091, 7.571], [10.026, 6.025, 15.214], [10.3, 3.464, 16.773], [8.019, 3.706, 18.96], [2.42, 4.258, 11.438], [9.598, 10.233, 11.754], [6.244, 4.941, 6.879], [4.938, 7.596, 6.921], [1.471, 7.997, 8.567], [6.199, 8.6, 7.193], [1.042, 6.544, 6.042], [1.518, 5.007, 5.758], [0.704, 3.779, 6.478], [9.915, 8.864, 20.556], [4.597, 10.36, 20.999], [6.386, 6.433, 22.924], [9.886, 3.91, 22.734], [6.48, 3.867, 20.621], [8.136, 5.318, 23.216], [8.131, 9.197, 24.67], [9.733, 10.299, 19.109], [6.386, 3.909, 22.732], [4.974, 2.67, 20.025], [2.885, 6.433, 22.926], [10.296, 2.232, 19.638], [4.635, 5.319, 23.216], [1.134, 0.07, 23.202], [8.139, 6.758, 24.736], [2.851, 10.132, 19.11], [9.884, 1.19, 22.916], [4.468, 6.809, 17.245], [8.158, 10.238, 21.078], [8.022, 2.496, 21.048], [4.699, 4.982, 21.155], [4.633, 9.198, 24.674], [4.635, 6.758, 24.739], [8.32, 5.645, 17.218], [6.382, 9.161, 22.72], [4.633, 3.944, 24.685], [9.885, 6.436, 22.914], [4.633, 1.502, 24.731], [9.886, 9.164, 22.718], [6.386, 7.908, 24.307], [4.597, 6.548, 19.255], [5.988, 8.225, 18.71], [2.885, 9.159, 22.72], [8.085, 6.126, 19.131], [9.714, 3.84, 20.639], [2.575, 2.129, 19.51], [2.802, 7.577, 19.056], [1.134, 5.318, 23.215], [9.886, 7.906, 24.301], [1.136, 3.944, 24.687], [1.134, 1.502, 24.733], [4.679, 7.824, 20.848], [2.885, 7.907, 24.307], [2.884, 1.185, 22.915], [8.108, 5.174, 21.102], [8.299, 1.217, 19.48], [9.885, 2.652, 24.314], [6.385, 2.651, 24.312], [8.286, 1.73, 17.467], [1.11, 0.745, 19.104], [8.134, 3.944, 24.688], [9.203, 8.714, 16.582], [2.883, 3.909, 22.731], [6.244, 5.39, 19.214], [8.17, 7.842, 20.204], [4.633, 0.069, 23.2], [1.13, 6.757, 24.736], [6.384, 1.186, 22.918], [5.515, 8.725, 16.767], [3.114, 3.728, 20.622], [8.134, 1.502, 24.735], [2.848, 8.838, 20.652], [1.094, 10.286, 20.965], [9.95, 5.398, 19.341], [1.066, 7.62, 20.918], [1.134, 9.197, 24.673], [1.308, 6.211, 19.306], [8.135, 0.072, 23.201], [7.667, 3.596, 15.607], [6.437, 0.343, 19.241], [6.362, 9.168, 20.522], [2.885, 2.651, 24.31], [8.648, 0.117, 13.077], [3.689, 8.786, 15.844], [2.781, 6.934, 16.232], [8.541, 3.475, 17.034], [0.184, 7.968, 18.579], [2.597, 10.462, 13.987], [9.344, 5.461, 12.789], [1.179, 8.04, 16.045], [8.62, 4.631, 10.143], [6.044, 9.378, 12.868], [1.205, 4.67, 20.967], [4.425, 0.945, 19.138], [7.362, 9.554, 13.886], [1.367, 6.513, 13.271], [2.784, 0.182, 15.94], [1.63, 3.937, 15.981], [0.922, 4.166, 14.12], [8.468, 7.047, 15.724], [2.069, 2.065, 12.615], [8.223, 7.995, 13.924], [6.678, 10.012, 15.488], [3.101, 5.246, 15.129], [4.471, 0.353, 17.175], [2.892, 5.252, 13.058], [6.577, 7.387, 15.905], [2.366, 2.15, 16.373]]}, "structure_after_r2SCAN": {"cell_angstrom": [10.5, 10.5, 30.0], "elements": "O O Si O Si O O O O O Si Si O O O O O O O Si O O Si O O O O O Si O O O O Si O Si O Si O O Si O O O Si O O O Si O Si Si Si Si Si O O O O O O O O O Si Si Si Si O Si O Si Hf O O O Hf Hf O O O O O O Hf Hf O O O O O O O O O O O O O O O Hf Hf O O Hf Hf O O Hf Hf O O O Hf O O Hf Hf Hf O Hf O O O O O Hf O O Hf Hf O Hf O O O O Hf Hf O O Hf Hf O O Sn Mo O O O O O O O Sn Mo O Sn Sn O Sn O O O O O Sn O O", "tags": "00010011011110000011101100110101000001010110010010111111110011111000000011221221212122212111122122222211211112222122112211212112221121111212111211111111111111111111111111", "positions_angstrom": [[3.497, 2.172, 6.359], [4.709, 10.22, 8.686], [0.591, 2.062, 8.72], [7.292, 2.374, 9.7], [2.102, 1.363, 6.369], [1.678, 7.81, 5.261], [1.18, 1.972, 10.21], [3.101, 10.459, 11.222], [9.574, 1.588, 8.377], [8.892, 0.517, 10.56], [5.706, 2.32, 10.004], [9.706, 5.001, 11.226], [5.211, 3.554, 10.897], [1.025, 2.388, 5.703], [9.637, 4.157, 6.452], [4.038, 8.484, 5.913], [7.383, 0.137, 8.328], [5.687, 0.768, 6.519], [6.613, 5.825, 10.743], [5.31, 5.14, 11.221], [9.579, 8.645, 11.504], [10.448, 8.305, 8.994], [4.477, 10.193, 10.328], [1.63, 5.321, 17.186], [1.365, 6.654, 7.641], [8.922, 6.267, 8.072], [8.088, 7.358, 9.935], [2.342, 7.859, 9.919], [2.509, 8.99, 6.019], [0.607, 0.038, 12.189], [2.26, 10.498, 5.494], [3.157, 4.821, 19.184], [4.19, 7.248, 8.289], [8.236, 1.189, 9.196], [9.948, 6.637, 5.726], [6.011, 10.142, 7.66], [7.526, 5.428, 6.032], [3.903, 7.442, 9.859], [5.747, 3.474, 6.433], [1.054, 10.057, 17.167], [4.978, 2.168, 6.973], [10.48, 3.632, 11.6], [4.927, 5.257, 12.842], [4.911, 2.234, 8.616], [9.001, 5.64, 6.58], [10.484, 6.318, 10.687], [5.216, 6.1, 6.393], [1.629, 1.094, 7.917], [1.425, 2.958, 11.449], [0.963, 3.523, 8.08], [0.113, 5.433, 13.777], [9.63, 7.648, 10.21], [0.249, 8.54, 17.101], [2.153, 0.417, 12.459], [7.73, 5.801, 9.369], [4.023, 6.05, 10.677], [4.759, 8.605, 10.602], [5.432, 0.917, 10.826], [6.573, 4.87, 8.486], [2.074, 9.091, 7.571], [10.064, 5.906, 15.208], [10.321, 3.227, 16.738], [8.083, 3.57, 18.941], [2.457, 4.181, 11.37], [9.601, 10.217, 11.746], [6.244, 4.941, 6.879], [4.938, 7.596, 6.921], [1.471, 7.997, 8.567], [6.199, 8.6, 7.193], [1.042, 6.544, 6.042], [1.518, 5.007, 5.758], [0.704, 3.779, 6.478], [9.956, 8.552, 20.514], [4.651, 10.076, 20.989], [6.442, 6.092, 22.902], [9.942, 3.569, 22.712], [6.525, 3.608, 20.579], [8.192, 4.977, 23.194], [8.188, 8.856, 24.648], [9.788, 10.013, 19.085], [6.442, 3.568, 22.71], [5.042, 2.41, 19.91], [2.942, 6.092, 22.904], [10.335, 1.958, 19.582], [4.692, 4.978, 23.194], [1.19, -0.271, 23.18], [8.195, 6.417, 24.714], [2.908, 9.855, 19.106], [9.941, 0.849, 22.894], [4.43, 6.601, 17.126], [8.211, 9.922, 21.061], [8.064, 2.208, 20.966], [4.758, 4.636, 21.162], [4.689, 8.857, 24.652], [4.692, 6.416, 24.717], [8.369, 5.378, 17.146], [6.439, 8.82, 22.698], [4.69, 3.603, 24.663], [9.942, 6.094, 22.892], [4.69, 1.161, 24.709], [9.942, 8.823, 22.696], [6.443, 7.567, 24.285], [4.633, 6.339, 19.105], [5.911, 8.055, 18.642], [2.942, 8.818, 22.698], [8.144, 5.819, 19.062], [9.762, 3.56, 20.591], [2.63, 1.831, 19.545], [2.828, 7.318, 19.02], [1.191, 4.977, 23.193], [9.942, 7.565, 24.279], [1.192, 3.603, 24.665], [1.191, 1.161, 24.711], [4.722, 7.522, 20.801], [2.942, 7.566, 24.285], [2.941, 0.844, 22.893], [8.161, 4.886, 21.094], [8.353, 0.906, 19.444], [9.942, 2.31, 24.292], [6.441, 2.31, 24.29], [8.237, 1.552, 17.491], [1.159, 0.471, 19.094], [8.19, 3.603, 24.666], [9.222, 8.499, 16.584], [2.94, 3.568, 22.709], [6.269, 5.179, 19.218], [8.187, 7.56, 20.126], [4.69, -0.272, 23.178], [1.187, 6.416, 24.714], [6.441, 0.844, 22.896], [5.497, 8.53, 16.675], [3.17, 3.467, 20.581], [8.191, 1.161, 24.713], [2.888, 8.534, 20.627], [1.129, 9.979, 20.946], [10.016, 5.144, 19.329], [1.111, 7.317, 20.889], [1.19, 8.856, 24.651], [1.369, 5.927, 19.23], [8.191, -0.269, 23.179], [7.713, 3.347, 15.532], [6.48, 0.062, 19.234], [6.404, 8.859, 20.478], [2.941, 2.31, 24.288], [8.671, 0.035, 13.121], [3.683, 8.587, 15.734], [2.763, 6.702, 16.077], [8.565, 3.275, 16.972], [0.234, 7.726, 18.556], [2.633, 10.379, 13.936], [9.343, 5.434, 12.787], [1.195, 7.841, 16.016], [8.642, 4.629, 10.124], [6.063, 9.356, 12.75], [1.266, 4.369, 20.936], [4.476, 0.658, 19.12], [7.356, 9.439, 13.8], [1.41, 6.362, 13.318], [2.797, -0.001, 15.88], [1.635, 3.713, 15.87], [0.784, 3.96, 14.117], [8.476, 6.876, 15.644], [2.082, 2.034, 12.619], [8.106, 7.827, 13.879], [6.637, 9.776, 15.432], [3.099, 5.017, 15.0], [4.465, 0.131, 17.148], [2.99, 5.255, 12.883], [6.61, 7.124, 16.005], [2.37, 1.943, 16.334]]}, "run_times": ["melt and quench of 2 cells with the learned potential PET-MAD, 64 runs (170 atoms): 3,435 to 5,877 s each on 4 vCPUs (AMD EPYC, Intel Xeon).", "r²SCAN relaxation, 128 runs (170 atoms): 149 to 1,060 s each on 16 vCPUs (AMD EPYC, Intel Xeon).", "HSE06 single point, 3 runs (170 atoms): 478 to 799 s each on 16 vCPUs (AMD EPYC, Intel Xeon)."]}